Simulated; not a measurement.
{"molecule": "Rh(NH2)3", "what": "How triamidorhodium ionises, takes up an electron and breaks into ions, in the gas", "formula": "H6N3Rh", "ligands": {"NH2": "amido"}, "about": "Each species is calculated as one molecule in vacuum, in its lowest form found. Molecules are chosen to fill series, and some have never been made.", "series": ["The ions of M(NH2)3, in the gas", "The ions of RhX3, in the gas", "The ions of RhF₃₋ₙ(NH2)ₙ, in the gas", "The ions of RhCl₃₋ₙ(NH2)ₙ, in the gas", "The ions of Rh(NH2)ₙ, in the gas", "The ions of Rh(NH2)₃₋ₙ(OAc)ₙ, in the gas", "Ions by the loss of NH2 from M(NH2)3, in the gas", "Ions by the loss of X from RhX3, in the gas", "Ions by the loss of NH2 from Rh(NH2)ₙ, in the gas"], "method": {"program": "PySCF 2.15.1, with density fitting. Our own code converges most of its orbitals, by direct minimisation, moves the atoms, and does some of its sums in a faster order.", "structures": "Relaxed in ωB97X-D3(BJ) and def2-TZVP (def2-SVP on C and H past 12 atoms), with core potentials beyond Kr, and with diffuse s and p functions for an anion. Differences of its forces gave the harmonic vibrations. Hirshfeld's charges and spins rest on spherical, spin-restricted Hartree–Fock atoms in their ground configurations, with fractional fillings.", "search": "A neutral's shapes, conformers and spins were searched with the learned potential OrbMol-v2, and then with DFT. Each ion was relaxed in its likely spins, first in def2-SVP, from the neutral's structure, from forms that the potential proposed and, with up to 8 atoms, from stretched and bent ones. It's the lowest form that any start reached, even if its bonds changed. Other isomers weren't searched for, and may lie lower.", "energies": "Differences of single points on those structures, with all electrons and scalar relativity (X2C), in x2c-TZVPPall with diffuse s, p and d functions (on H, x2c-TZVPall with a diffuse s). Each electronic state is the lowest found in ωB97X-D3(BJ), and the other methods start from it. Open shells are unrestricted, and so is a singlet where that was found to lower it. The main method is ωB97M-V, whose VV10 term is added after convergence, and B2GP-PLYP is a double hybrid. Each species has the spin that is lowest in ωB97M-V, unless all three other functionals put another lower. PBE0, and r²SCAN more so, tend to spread a hole or an extra electron too widely, which makes such ions too stable. An anion counts only if it holds its electron, in ωB97M-V and at its own structure, since the energy of one that doesn't depends on the basis.", "CCSD(T)": "On BHandHLYP's determinant of the same state, in x2c-QZVPPall with diffuse s to f functions (on H, x2c-TZVPPall with diffuse s and p). The empty orbitals are cut to the natural ones with fillings over about 10⁻⁴, and MP2 adds the rest. The valence is correlated, with the outer core of groups 1 to 12 and the filled d shell of groups 13 and 14. It isn't extrapolated to a complete basis.", "shared_terms": "Every method's value includes the same spin–orbit shift, from two-component X2C with Boettger's screening, in a split-valence basis, with 30% exact and 70% non-collinear Slater exchange, whose spin part is scaled where a transition metal's spin would otherwise change. In tests that scaling itself lowered a state by up to 0.14 eV (2% of an ionisation energy), and which states had it isn't recorded. The shift can also miss much of a degenerate level's lowering, which matters most in small radicals of heavy metals. Adiabatic values and thresholds are for 0 K, with the same unscaled zero-point energies. Vertical ones have none. An affinity is positive where the anion lies below the neutral.", "neutrals_whose_search_was_refined_in_PBE0-D3(BJ)_in_dft": ["NH2"]}, "checks_against_measurements": ["On 24 measured vertical ionisation energies of transition metals' compounds (d⁰ and d¹⁰ halides and oxides, metallocenes and two carbonyls), ωB97M-V is off by a mean of 0.22 eV (2.3%), which passes the limit of 5% that was set beforehand, as do its trends. It had no case like this one, so this counts as unchecked.", "On 23 measured adiabatic ionisation energies of transition metals' compounds (small oxides, carbonyls, Cp compounds and three monofluorides), ωB97M-V is off by a mean of 0.22 eV (2.9%), which passes the limit of 5% that was set beforehand, as do its trends. It had no case like this one, so this counts as unchecked.", "On 36 measured adiabatic electron affinities of transition metals' compounds (mostly oxides and carbonyls, with only two halides), ωB97M-V is off by a mean of 0.20 eV (9.8%), which passes the limit of 12% that was set beforehand, as do its trends. It had no case like this one, so this counts as unchecked.", "On 14 measured vertical detachment energies (two thirds of them of metal halides' closed-shell anions), ωB97M-V is off by a mean of 0.13 eV (2.7%), but that is too few to judge. It gave no value for 1 more. Its mean signed error is -2.0%, and its largest is 0.22 eV. Its differences between related molecules are 17% off, and 5 of the 5 that are clearly not zero have the right sign. The other methods' mean errors are PBE0-D3(BJ) 11.1% on 14, r²SCAN-D4 15.0% on 14, B2GP-PLYP-D3(BJ) 5.4% on 14, CCSD(T) 1.2% on 14.", "On 16 measured thresholds of dissociative ionisation (of halomethanes, three hydrides and three carbonyls), ωB97M-V is off by a mean of 0.25 eV (2.1%), which passes the limit of 3% that was set beforehand, as do its trends. It had no case like this one, so this counts as unchecked.", "Vertical affinities and the other thresholds have no check of their own."], "check_of_the_search": "120 of these molecules, of up to 25 atoms, were drawn at random and calculated again from other starts, with twice the search. Of 63 main-group ones, 59 kept their ionisation energies and adiabatic affinity within 0.05 eV (about 0.5% of an ionisation energy), and in 1 a value changed by over 0.2 eV or only one search found the ion. Of 57 with a transition metal, 54 kept their ionisation energies and adiabatic affinity within 0.05 eV (about 0.5% of an ionisation energy), and in none a value changed by over 0.2 eV or only one search found the ion.", "check_in_a_second_code": "Psi4 1.11 repeated ωB97M-V's single points for 56 small molecules drawn at random, from its own first guess and with no search for the electronic state. Of 99 adiabatic ionisation energies and affinities, 88 agree within 0.02 eV (about 0.2% of an ionisation energy, or 1% of an affinity), and 9 differ by over 0.1 eV. In 8 of those Psi4's total energies are the higher, as they would be if it stopped in a higher state. The median difference is 0.3 meV. ", "doubts": ["Some of these results are doubtful; see the notes after them."], "ionisation": {"vertical_ionisation_energy": {"eV": {"ωB97M-V": 7.93, "PBE0-D3(BJ)": 7.73, "r²SCAN-D4": 7.57, "B2GP-PLYP-D3(BJ)": 7.78, "CCSD(T)": 7.9}, "agreement": "They agree on its sign, and span 0.36 eV (5% of ωB97M-V's).", "of_which_eV": {"spin–orbit": -0.02}}, "adiabatic_ionisation_energy": {"eV": {"ωB97M-V": 7.95, "PBE0-D3(BJ)": 7.75, "r²SCAN-D4": 7.6, "B2GP-PLYP-D3(BJ)": 7.81, "CCSD(T)": 7.93}, "agreement": "They agree on its sign, and span 0.35 eV (4% of ωB97M-V's).", "of_which_eV": {"zero-point": 0.02, "spin–orbit": -0.02}}, "the_ion's_relaxation_from_the_neutral's_structure_in_ωB97M-V_eV": -0.01, "the_orbital_that_is_emptied_in_ωB97M-V": {"percent_on": {"Rh 4d": 73, "Rh 5s": 15, "N 2p": 10}, "rms_radius_Å": 1.2, "without_that_electron_it_is_a": "doublet"}}, "attachment": {"adiabatic_electron_affinity": {"eV": {"ωB97M-V": 0.72, "PBE0-D3(BJ)": 0.53, "r²SCAN-D4": 0.47, "B2GP-PLYP-D3(BJ)": 0.46, "CCSD(T)": 0.63}, "agreement": "They agree on its sign, and span 0.26 eV (36% of ωB97M-V's).", "of_which_eV": {"zero-point": 0.12, "spin–orbit": 0.01}}, "anion's_vertical_detachment_energy": {"eV": {"ωB97M-V": 1.66, "PBE0-D3(BJ)": 1.51, "r²SCAN-D4": 1.4, "B2GP-PLYP-D3(BJ)": 1.73, "CCSD(T)": 1.68}, "agreement": "They agree on its sign, and span 0.33 eV (20% of ωB97M-V's).", "of_which_eV": {"spin–orbit": -0.02}}, "the_extra_electron's_orbital_in_the_relaxed_anion_in_ωB97M-V": {"percent_on": {"Rh 4d": 59, "N 2p": 22, "Rh 5s": 9, "N 2s": 6}, "rms_radius_Å": 1.6, "note": "One of the two states is a broken-symmetry singlet, which can make this orbital too local.", "without_that_electron_it_is_a": "singlet"}, "notes": ["At the neutral's structure, Rh(NH2)3⁻ isn't bound in these calculations, so no vertical affinity is given."]}, "breaking": {"a_threshold_is": "The least energy that an electron has to bring, for two parts at rest in their lowest forms. An ion can appear later than that, since no barrier or rate of breaking is calculated, and attachment happens only at the molecule's resonances, which aren't calculated either. A negative threshold means that the step gives out energy. To break a bond into neutrals or an ion pair, an electron usually has to excite the molecule first, which can take several eV more than the energy given. Only the breaks that are listed were calculated, and another, such as one within a ligand or the loss of H2 or HX, may need less.", "breaks": [{"parts": [{"species": "Rh(NH2)2", "name": "diamidorhodium", "spins": {"Rh(NH2)2": "doublet", "Rh(NH2)2⁺": "singlet", "Rh(NH2)2⁻": "triplet"}, "in_ωB97M-V_eV": {"adiabatic ionisation energy": 7.78, "adiabatic electron affinity": 1.25}}, {"species": "NH2", "name": "amino radical", "spins": {"NH2": "doublet", "NH2⁺": "triplet", "NH2⁻": "singlet"}, "in_ωB97M-V_eV": {"adiabatic ionisation energy": 11.11, "adiabatic electron affinity": 0.67}}], "thresholds": [{"bond dissociation energy at 0 K": "Rh(NH2)3 → Rh(NH2)2 + NH2", "eV": {"ωB97M-V": 2.7, "PBE0-D3(BJ)": 2.86, "r²SCAN-D4": 3.05, "B2GP-PLYP-D3(BJ)": 3.05, "CCSD(T)": 2.99}, "agreement": "They agree on its sign, and span 0.35 eV (13% of ωB97M-V's).", "of_which_eV": {"zero-point": -0.2, "spin–orbit": -0.03}}, {"dissociative ionisation": "e⁻ + Rh(NH2)3 → Rh(NH2)2⁺ + NH2 + 2 e⁻", "eV": {"ωB97M-V": 10.48, "PBE0-D3(BJ)": 10.48, "r²SCAN-D4": 10.56, "B2GP-PLYP-D3(BJ)": 10.99, "CCSD(T)": 10.76}, "agreement": "They agree on its sign, and span 0.51 eV (5% of ωB97M-V's).", "of_which_eV": {"zero-point": -0.19, "spin–orbit": -0.02}, "dissociation_energy_of_Rh(NH2)3⁺_into_these_in_ωB97M-V_eV": 2.53}, {"dissociative ionisation": "e⁻ + Rh(NH2)3 → Rh(NH2)2 + NH2⁺ + 2 e⁻", "eV": {"ωB97M-V": 13.81, "PBE0-D3(BJ)": 13.95, "r²SCAN-D4": 14.13, "B2GP-PLYP-D3(BJ)": 14.13, "CCSD(T)": 14.11}, "agreement": "They agree on its sign, and span 0.32 eV (2% of ωB97M-V's).", "of_which_eV": {"zero-point": -0.26, "spin–orbit": -0.03}, "dissociation_energy_of_Rh(NH2)3⁺_into_these_in_ωB97M-V_eV": 5.85}, {"dissociative attachment": "e⁻ + Rh(NH2)3 → Rh(NH2)2⁻ + NH2", "eV": {"ωB97M-V": 1.44, "PBE0-D3(BJ)": 1.71, "r²SCAN-D4": 1.88, "B2GP-PLYP-D3(BJ)": 1.81}, "of_which_eV": {"zero-point": -0.33, "spin–orbit": -0.08}, "dissociation_energy_of_Rh(NH2)3⁻_into_these_in_ωB97M-V_eV": 2.16}, {"dissociative attachment": "e⁻ + Rh(NH2)3 → Rh(NH2)2 + NH2⁻", "eV": {"ωB97M-V": 2.03, "PBE0-D3(BJ)": 2.32, "r²SCAN-D4": 2.52, "B2GP-PLYP-D3(BJ)": 2.4, "CCSD(T)": 2.26}, "agreement": "They agree on its sign, and span 0.49 eV (24% of ωB97M-V's).", "of_which_eV": {"zero-point": -0.21, "spin–orbit": -0.03}, "dissociation_energy_of_Rh(NH2)3⁻_into_these_in_ωB97M-V_eV": 2.74}, {"ion pair": "e⁻ + Rh(NH2)3 → Rh(NH2)2⁺ + NH2⁻ + e⁻", "eV": {"ωB97M-V": 9.81, "PBE0-D3(BJ)": 9.94, "r²SCAN-D4": 10.03, "B2GP-PLYP-D3(BJ)": 10.35, "CCSD(T)": 10.03}, "agreement": "They agree on its sign, and span 0.54 eV (6% of ωB97M-V's).", "of_which_eV": {"zero-point": -0.2, "spin–orbit": -0.02}}]}], "notes": ["In ωB97M-V the lowest dissociative ionisation here is e⁻ + Rh(NH2)3 → Rh(NH2)2⁺ + NH2 + 2 e⁻, at 10.48 eV. It's the lowest in the other methods too.", "In ωB97M-V the lowest dissociative attachment here is e⁻ + Rh(NH2)3 → Rh(NH2)2⁻ + NH2, at 1.44 eV. It's the lowest in the other methods too."]}, "structures": [{"species": "Rh(NH2)3", "spin": "singlet", "spins_relaxed": ["singlet", "triplet", "quintet"], "starts_relaxed": {"by the learned potential": 46, "by DFT": 3}, "in_ωB97X-D3(BJ)": {"parts": [{"part": "Rh", "count": 1, "Hirshfeld_charge_e": 0.37}, {"part": "NH2", "count": 3, "distances_Å": {"Rh–N": 1.832}, "Hirshfeld_charge_e": -0.12}], "angles_degrees": {"N–Rh–N": [120]}, "zero_point_energy_eV": 2.124, "atoms_Å": "Rh 0.000 0.000 0.000; N -1.014 0.230 -1.508; H -2.000 0.016 -1.550; H -0.640 0.584 -2.376; N 0.164 1.365 1.211; H 0.894 2.060 1.165; H -0.468 1.491 1.988; N 0.851 -1.595 0.297; H 1.785 -1.792 -0.032; H 0.430 -2.361 0.802"}}, {"species": "Rh(NH2)3⁺", "spin": "doublet", "⟨S²⟩_in_ωB97M-V": 0.75, "spins_relaxed": ["doublet", "quartet"], "starts_relaxed": {"by the learned potential": 60, "by DFT": 4}, "in_ωB97X-D3(BJ)": {"parts": [{"part": "Rh", "count": 1, "Hirshfeld_charge_e": 0.82, "Hirshfeld_spin": 0.95}, {"part": "NH2", "count": 3, "distances_Å": {"Rh–N": 1.82}, "Hirshfeld_charge_e": 0.06, "Hirshfeld_spin": 0.02}], "angles_degrees": {"N–Rh–N": [120]}, "zero_point_energy_eV": 2.149, "atoms_Å": "Rh 0.000 0.000 0.000; N -0.884 1.392 -0.770; H -0.982 1.492 -1.774; H -1.320 2.131 -0.231; N 1.783 0.132 0.344; H 2.148 0.485 1.220; H 2.492 -0.142 -0.326; N -0.898 -1.525 0.426; H -1.344 -1.667 1.324; H -0.993 -2.302 -0.217"}}, {"species": "Rh(NH2)3⁻", "spin": "doublet", "⟨S²⟩_in_ωB97M-V": 0.75, "spins_relaxed": ["doublet", "quartet"], "starts_relaxed": {"by the learned potential": 56, "by DFT": 5}, "in_ωB97X-D3(BJ)": {"parts": [{"part": "Rh", "count": 1, "Hirshfeld_charge_e": 0.13, "Hirshfeld_spin": 0.76}, {"part": "NH2", "count": 1, "distances_Å": {"Rh–N": 1.947}, "Hirshfeld_charge_e": -0.35, "Hirshfeld_spin": 0.09}, {"part": "NH2", "count": 2, "distances_Å": {"Rh–N": 1.969}, "Hirshfeld_charge_e": -0.39, "Hirshfeld_spin": 0.07}], "angles_degrees": {"N–Rh–N": [101, 119, 140]}, "zero_point_energy_eV": 2.002, "atoms_Å": "Rh 0.000 0.000 0.000; N -1.030 0.086 -1.651; H -1.752 -0.631 -1.659; H -0.435 -0.099 -2.455; N 0.049 1.580 1.174; H 0.612 2.399 0.983; H -0.711 1.843 1.790; N 0.710 -1.830 -0.111; H 1.343 -2.024 -0.881; H 0.030 -2.584 -0.081"}}], "notes_on_the_results": {"doubts": ["The methods disagree on the spin of Rh(NH2)2⁺: the triplet is lower in r²SCAN-D4 and B2GP-PLYP-D3(BJ), by up to 0.15 eV. The relaxed Rh(NH2)2⁺ is taken as the singlet in every method.", "In ωB97M-V, Rh(NH2)2⁺ is a mixture of spins (⟨S²⟩ is 0.66, against 0.00 for a pure singlet), and no energy is corrected for that.", "The methods disagree on the spin of Rh(NH2)2⁻: the singlet is lower in r²SCAN-D4, by up to 0.02 eV. The relaxed Rh(NH2)2⁻ is taken as the triplet in every method.", "The methods disagree on the spin of Rh(NH2)2⁻: in CCSD(T) the singlet, at the neutral's structure, is 0.18 eV below the relaxed triplet that is given, in electronic energy.", "In ωB97M-V, Rh(NH2)3 at the anion's structure is a mixture of spins (⟨S²⟩ is 0.39, against 0.00 for a pure singlet), and no energy is corrected for that."]}, "run_times": ["search over shapes, conformers and spins, with the learned potential OrbMol-v2, 2 runs (7 to 10 atoms): 34 to 57 s each on 4 vCPUs (AMD EPYC).", "ωB97X-D3(BJ) relaxations of a neutral species, with its vibrations, and its single points in four functionals and with spin–orbit coupling, and its ions at that structure, its Hartree–Fock orbitals and its dipole in small fields, in PySCF, 3 runs (3 to 10 atoms): 36 to 1,382 s each on 4 vCPUs (AMD EPYC, Intel Xeon).", "CCSD(T) in a quadruple-zeta basis, in PySCF, 5 runs (10 atoms): 163 to 1,553 s each on 16 vCPUs (AMD EPYC).", "search over the ions' shapes, conformers and spins, with the learned potential OrbMol-v2, 3 runs (3 to 10 atoms): 16 to 85 s each on 4 vCPUs (AMD EPYC).", "ωB97X-D3(BJ) relaxations of a cation, with its vibrations, and its single points in four functionals and with spin–orbit coupling, in PySCF, 3 runs (3 to 10 atoms): 22 to 957 s each on 4 vCPUs (AMD EPYC).", "ωB97X-D3(BJ) relaxations of an anion, with its vibrations, and its single points in four functionals and with spin–orbit coupling, in PySCF, 3 runs (3 to 10 atoms): 26 to 1,516 s each on 4 vCPUs (AMD EPYC).", "CCSD(T) in a quadruple-zeta basis, in PySCF, 6 runs (7 atoms): 167 to 844 s each on 8 vCPUs (AMD EPYC, Intel Xeon).", "CCSD(T) in a quadruple-zeta basis, in PySCF, 3 runs (3 atoms): 9 to 10 s each on 4 vCPUs (AMD EPYC).", "a repeat of two charges' ωB97M-V single points, for the orbital between them, in PySCF (10 atoms): 75 s on 4 vCPUs (AMD EPYC)."]}